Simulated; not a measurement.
{"formula": "Sc3P2S", "space_group": "P-3m1", "property": "Bader charges", "method": {"name": "r²SCAN, with Bader's analysis of the density", "program": "our DFT code", "known_error": "In our tests on over 100 crystals, our DFT code's and VASP's mean charges of an element differed by 0.01 e in the median, and by about 0.3 e at most, in perchlorates, where our DFT code's match a calculation with all the electrons."}, "notes": ["A Bader charge is not an oxidation state: in a salt it's usually smaller, and in an alloy it also counts how the atoms share the space.", "Our own script averages the atoms' charges, and gives any maximum of the density on a bond between two like atoms of a non-metal or metalloid to those atoms.", "Electrons between the atoms, as in an electride, count as an atom's unless the density has a maximum there."], "values": {"mean_charges_e": {"Sc": 1.7, "P": -1.8, "S": -1.48}, "mean_basin_volumes_Å3": {"Sc": 10.6, "P": 26.7, "S": 25.8}}, "structure": {"cell": {"a": 3.737, "c": 9.17}, "sites": [["Sc", "1a", 0, 0, 0], ["Sc", "2d", "1/3", "2/3", 0.3247], ["P", "2d", "1/3", "2/3", 0.832], ["S", "1b", 0, 0, 0.5]], "relaxed_in": "r²SCAN", "starting_structure": "a calculated one from the Open Quantum Materials Database"}, "ground_state": {"method": "r²SCAN", "program": "our DFT code", "energy_above_hull_meV_per_atom": 11, "magnetic_order": "none"}, "notes_on_the_results": {"notes": ["The remaining notes are on the crystal's structure and ground state.", "The crystal lies 11 meV per atom above another structure of this formula, one from OQMD in space group Immm."]}, "run_times": {"this_property": ["Our DFT code, r²SCAN single point with Bader charges (6 atoms, 882 k-points): 15 s on 4 vCPUs (AMD EPYC)."]}}